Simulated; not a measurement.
{"formula": "Sn5Se4S", "space_group": "I4/mmm", "property": "Bader charges", "method": {"name": "r²SCAN+rVV10, with Bader's analysis of the density", "program": "our DFT code", "known_error": "In our tests on over 100 crystals, our DFT code's and VASP's mean charges of an element differed by 0.01 e in the median, and by about 0.3 e at most, in perchlorates, where our DFT code's match a calculation with all the electrons."}, "notes": ["Sites are numbered by element in the order of the structure's list, and are given only where an element's atoms differ by 0.05 e or more.", "A Bader charge is not an oxidation state: in a salt it's usually smaller, and in an alloy it also counts how the atoms share the space.", "Our own script averages the atoms' charges, and gives any maximum of the density on a bond between two like atoms of a non-metal or metalloid to those atoms.", "Electrons between the atoms, as in an electride, count as an atom's unless the density has a maximum there.", "The values leave out spin–orbit coupling.", "The remaining notes are on the crystal's structure and ground state.", "The ground state's two gaps alone don't show whether spin–orbit coupling has inverted the bands."], "caution": "The crystal's structure or ground state is in some doubt; see the notes after the results.", "structure": {"cell": {"a": 4.206, "c": 29.715}, "sites": [["Sn", "2a", 0, 0, 0], ["Sn", "4e", 0, 0, 0.2003], ["Sn", "4e", 0, 0, 0.4028], ["Se", "4e", 0, 0, 0.0994], ["Se", "4e", 0, 0, 0.3006], ["S", "2b", 0, 0, 0.5]], "relaxed_in": "r²SCAN+rVV10", "starting_structure": "a calculated one from the Alexandria database"}, "values": {"mean_charges_e": {"Sn": 0.94, "Se": -0.91, "S": -1.05}, "charges_of_unlike_sites_e": {"Sn1": 1.0, "Sn2": 0.91, "Sn3": 0.94}, "mean_basin_volumes_Å3": {"Sn": 23.3, "Se": 29.7, "S": 27.6}}, "ground_state": {"method": "r²SCAN+rVV10", "program": "our DFT code", "energy_above_hull_meV_per_atom": 58, "magnetic_order": "none"}, "notes_on_the_results": {"notes": ["The remaining notes are on the crystal's structure and ground state.", "The ground state's bands, in r²SCAN+rVV10, touch or overlap only slightly, and that functional can close a real gap."]}, "run_times": {"this_property": ["Our DFT code, r²SCAN+rVV10 single point with Bader charges (10 atoms, 243 k-points): 21 s on 4 vCPUs (AMD EPYC)."]}}